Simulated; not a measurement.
{"formula": "CuAg5", "space_group": "C2/m", "property": "optical response and colour of a metal", "method": {"name": "r²SCAN", "program": "dft", "known_error": "In our tests on 21 metals, its reflectance near 633 nm missed the measured one by 4 percentage points in the median, but by 19 to 28 in copper, TiN and AuAl₂, and in an earlier test by 38 in VN."}, "notes": ["The spectrum is that of independent particles, without local fields or spin–orbit coupling. The free electrons' damping isn't calculated, but taken as 0.1 eV. The transitions between bands are smeared by 0.1 eV, and their lifetimes, which would smooth peaks and dips, are left out.", "A reflectance is a flat surface's at normal incidence, and the colour is that of its mirror reflection in daylight. They and ε are means over polarisations. The film is free-standing and has that mean ε, and the sunlight is AM1.5G. The sphere is far smaller than the wavelength, and a value for a range is a mean over photon energy.", "r²SCAN puts the filled d bands of Ag too high, so any transitions from them begin too low, in a true metal by some tenths of an eV.", "The lowest plasmon is taken as the first energy at which ε₁ rises through zero with an ε₂ under 2, or under 5 if that zero is sharp."], "values": {"unscreened_plasma_energy_of_free_electrons_eV": 8.9, "least_unscreened_plasma_energy_over_polarisations_eV": 8.77, "polarisation_of_plasmon_and_onset": "none, as they are those of the mean ε", "lowest_plasmon_eV": null, "interband_onset_eV": null, "reflectance_percent": {"450 nm": 69, "550 nm": 88, "633 nm": 96, "650 nm": 96}, "permittivity_at_633_nm": {"ε1": -16, "ε2": 1.4}, "interband_ε2": {"0.5 eV": 11, "0.75 eV": 2.8, "1 eV": 1.1, "1.25 eV": 0.53, "1.5 eV": 0.3, "2 eV": 0.41, "3 eV": 2.4, "5 eV": 4.0}, "plasmonic_quality_−ε1/ε2_at_633_nm": 11, "colour_CIELAB": {"L*": 95, "a*": 1, "b*": 14, "C*": 14}, "sunlight_absorbed_by_an_opaque_piece_percent": 11, "daylight_through_a_10_nm_film_percent": 59, "width_of_hyperbolic_range_eV": 0.0, "absorption_of_a_small_sphere_in_water_um2_per_um3": {"400 to 700 nm": 44, "700 to 1350 nm": 0.42}, "mean_interband_ε2_from_800_to_2500_nm": 2.1}, "structure": {"cell": {"a": 12.257, "b": 2.868, "c": 5.745, "beta": 103.39}, "sites": [["Cu", "2a", 0, 0, 0], ["Ag", "2c", 0, 0, 0.5], ["Ag", "4i", 0.3361, 0, 0.6747], ["Ag", "4i", 0.3393, 0, 0.1613]], "relaxed_in": "r²SCAN", "starting_structure": "a calculated one from the Open Quantum Materials Database"}, "ground_state": {"method": "r²SCAN", "program": "dft", "energy_above_hull_meV_per_atom": 59, "magnetic_order": "none"}, "notes_on_the_results": {"notes": ["The free electrons' plasma energy is 8.90 eV (9.0 along b, 9.0 nearly perpendicular to the bc plane and 8.8 at 6° from c). The mean ε₁ first rises through zero at 3.55 eV, but with an ε₂ of 3.7 that is too damped to count as a plasmon. With such a loss a zero counts only if its width is under a fifth of its energy, and this one's width is 1.57 eV. The mean ε has no plasmon up to 24 eV.", "Up to 8 eV, the mean ε₂ of the transitions between bands has a local peak of 5.8 at 4.0 eV. It is already over 1 at 0.3 eV, the lowest energy that is looked at, so no onset is given. But it falls under 1 higher up. Counting only energies below 5 eV, it stays there longest from 1.03 eV, and that stretch ends at 2.15 eV.", "Between 0.5 and 5 eV, a small sphere of it in water absorbs with its most prominent peak at 3.06 eV, where its cross-section for each volume is 124 μm² per μm³ and ε is −3.2 + 2.3i for the polarisation that absorbs most. The sphere's plasmon needs ε₁ near −3.5 and a small ε₂.", "From 3.52 eV to 3.59 eV, ε₁ is negative for one polarisation and positive for another, and that is the widest of several such stretches. But to count as hyperbolic it has to be larger in size than ε₂ in both, and no such range is 0.05 eV wide. Within that stretch it comes nearest at 3.55 eV, where ε is −0.20 + 3.7i at 32° from a and 0.16 + 3.7i along b.", "The remaining notes are on the crystal's structure and ground state.", "Another structure of this formula, one from OQMD in space group P4/mmm, lies 14 meV per atom below the crystal."]}, "run_times": {"this_property": ["r²SCAN single point with independent-particle optics (6 atoms, 648 k-points, 324-point k-mesh for the optics, 90 bands, k·p interpolation between the k-points): 4.5 min on 4 vCPUs (Intel Xeon)."]}}